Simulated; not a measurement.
{"what": "the In 3d XPS line, atom by atom", "series": ["the In 3d line in this stack, by the atom's bonds and depth, with typical atoms of the commonest and the most unlike bondings", "the In 3d line of a film, from that of the In₀.₅Ga₀.₅As beside it, by the film"], "stack": "In₀.₅Al₀.₅As on In₀.₅Ga₀.₅As(001)", "model": "The clean cell has 192 atoms and is 11.8 × 11.8 Å in the plane. It repeats 19 Å of In₀.₅Ga₀.₅As and 16 Å of In₀.₅Al₀.₅As, with no vacuum. The cell is a coherent (001) superlattice of 19 Å of In₀.₅Ga₀.₅As and 16 Å of In₀.₅Al₀.₅As, with InP's r²SCAN lattice constant in the plane (a = 5.907 Å). The In₀.₅Ga₀.₅As is stretched by 0.3%. The In₀.₅Al₀.₅As is stretched by 0.3%. An alloy is ordered, so that each site's four neighbours have their sublattice's mean composition, and its band edges differ somewhat from a random one's. It was built from the ideal lattices, and r²SCAN relaxed its atoms and its period.", "method": "XPS binding energies by ΔSCF in VASP 6.6.1, with plane waves to 420 eV and PAW potentials, in the screened hybrid HSE06, the meta-GGA r²SCAN and the GGA PBEsol, each self-consistent. A binding energy is the total energy with one core electron taken from one atom, less the ground state's, with the atoms held. The valence electrons relax about the hole. The hole is spherical and has no spin, and the other core electrons are frozen, so there are no multiplets, spin–orbit splittings, satellites or widths. The structures were relaxed beforehand in our DFT code's HSE06. The runs have the one k-point (¼, ¼, ¼). The electron leaves the cell, and the hole's periodic images are removed by this study's own solution of Komsa and Pasquarello's model, with the layers' calculated optical permittivities. That leaves a lone hole at its nearest interface, with the thick layer on each side going on for ever, and with any layer of under 8.5 Å between them as it is. No layer has free carriers. The PAW files are Al_GW, As_GW, Ga_d and In_d. VASP's warning from BRMIX comes once, as a charged cell's run starts from neutral atoms' densities, and is harmless there. Where mixing didn't settle, a run went on by direct minimisation, and any error from FEXCP is that first try's.", "known_errors": "Against measurements, this study's HSE06 values (r²SCAN's at metals) were off on average by 0.32 eV (28.4%) in 55 shifts of atoms at interfaces or defects (with the right sign in 50 of the 51 of 0.3 eV or more), 0.33 eV (12.1%) in 16 shifts between layers (with the right sign in 16 of the 16 of 0.3 eV or more) and 0.42 eV (42% of a typical shift of 1 eV) in 38 lines counted from another element's or from a metal's Fermi level. Our marks are 25% with nine right signs in ten for each of the first two groups, and 0.5 eV for the third. By those, the first misses. Without GeO₂'s values, whose miss led us to change Ge's PAW file, the first group was 0.29 eV (26.6%) off, and the first misses. 49 more measured values have no calculated one. A measured peak's assignment to a bonding is itself often inferred, and some were measured on another shell, as Ga's and Ge's 3d. Of the shifts in the first two groups, In's 2 were 0.20 eV (41%) off, too small. As a test of the frozen core, HSE06's shifts between gas molecules were set against all-electron ΔSCF in PySCF: In 3d was, in one shift, within 0.01 eV (1%). In r²SCAN, a cell of twice the area moved six shifts in three clean stacks by up to 0.04 eV (4% of a shift of 1 eV), and a 4 × 4 mesh of k-points by up to 0.01. A shift between two layers includes this model's interface dipole. Its error can only be judged from the band offsets, which have the functional's own error too. In our DFT code's HSE06 its barrier for holes from In₀.₅Ga₀.₅As into In₀.₅Al₀.₅As, as a mean over its interfaces, is 0.00 eV (1%) over the median of 2 laboratories' measurements.", "conventions": "A shift is positive where the binding energy is higher, and counts from a layer's mean line in the clean stack: In 3d from that of the In₀.₅Ga₀.₅As. A mean line is that of the layer's regular inner atoms, with their mean initial state and the mean screening of up to three of them. A shift's initial-state part is that of the core's Kohn–Sham level in the ground state, and its final-state part is the rest, which comes from how the hole is screened. Each binding energy is calculated as a difference from the same line in a gas. A shift uses no measured value. The valence edge of In₀.₅Ga₀.₅As is its bulk's, at the layer's middle in the clean stack, in each functional's own bands, and a crystal's includes spin–orbit coupling. Its distance from this cell's last filled level is our DFT code's, with r²SCAN's for PBEsol. A measurement from the Fermi level is higher by that level's height over the edge. An IAO charge is an atom's charge in our DFT code's intrinsic atomic orbitals, in HSE06, without the hole. Atoms keep their numbers in the clean stack. A depth counts from the plane that divides two layers, which an interface's own atoms can lie on either side of. Interface 1 is the (001) interface of In₀.₅Ga₀.₅As under In₀.₅Al₀.₅As. Interface 2 is the (001) interface of In₀.₅Al₀.₅As under In₀.₅Ga₀.₅As.", "mean_lines": [{"line": "In 3d", "layer": "In₀.₅Ga₀.₅As", "inner_atoms": 16, "of_which_a_hole_counts_in_the_mean": 1, "shift_eV": "the zero", "In 3d binding energy from the valence edge of In₀.₅Ga₀.₅As, less that of gaseous InCl₃ from the vacuum, eV": {"HSE06": -9.51, "r²SCAN": -9.28, "PBEsol": -9.03}, "standard_deviation_of_their_initial_state_shifts_in_PBEsol_eV": 0.0, "slope_of_the_layer's_initial_state_shifts_along_z_in_PBEsol_eV_per_nm": 0.0, "part of the line that is screening by the other layers, in the continuum model, eV": 0.0}, {"line": "In 3d", "layer": "In₀.₅Al₀.₅As", "inner_atoms": 16, "of_which_a_hole_counts_in_the_mean": 1, "shift_eV": {"HSE06": 0.08, "r²SCAN": 0.09, "PBEsol": 0.08}, "In 3d binding energy from the valence edge of In₀.₅Ga₀.₅As, less that of gaseous InCl₃ from the vacuum, eV": {"HSE06": -9.43, "r²SCAN": -9.19, "PBEsol": -8.94}, "standard_deviation_of_their_initial_state_shifts_in_PBEsol_eV": 0.0, "slope_of_the_layer's_initial_state_shifts_along_z_in_PBEsol_eV_per_nm": 0.0, "part of the line that is screening by the other layers, in the continuum model, eV": 0.0}], "atoms_with_a_hole": [{"atom": "In89", "place": "2.2 Å into the In₀.₅Ga₀.₅As from interface 1", "bonds_angstrom": {"As103": 2.62, "As97": 2.621, "As81": 2.621, "As87": 2.621}, "iao_charge": 0.24, "In 3d shift, eV": {"HSE06": 0.02, "r²SCAN": 0.03, "PBEsol": 0.02}, "parts_of_PBEsol's_shift_eV": {"initial_state": 0.01, "final_state": 0.01}}, {"atom": "In140", "place": "6.6 Å into the In₀.₅Al₀.₅As from interface 1", "bonds_angstrom": {"As148": 2.623, "As149": 2.623, "As131": 2.625, "As134": 2.625}, "iao_charge": 0.25, "In 3d shift, eV": {"HSE06": 0.08, "r²SCAN": 0.09, "PBEsol": 0.08}, "parts_of_PBEsol's_shift_eV": {"initial_state": 0.04, "final_state": 0.04}}, {"atom": "In185", "place": "0.7 Å into the In₀.₅Al₀.₅As from interface 2", "bonds_angstrom": {"As7": 2.62, "As1": 2.621, "As177": 2.624, "As183": 2.625}, "iao_charge": 0.25, "In 3d shift, eV": {"HSE06": 0.05, "r²SCAN": 0.06, "PBEsol": 0.05}, "parts_of_PBEsol's_shift_eV": {"initial_state": 0.03, "final_state": 0.02}}, {"atom": "In41", "place": "8.1 Å into the In₀.₅Ga₀.₅As from interface 2", "bonds_angstrom": {"As49": 2.618, "As56": 2.619, "As39": 2.62, "As34": 2.621}, "iao_charge": 0.24, "In 3d shift, eV": {"HSE06": 0.0, "r²SCAN": 0.0, "PBEsol": 0.0}, "parts_of_PBEsol's_shift_eV": {"initial_state": 0.0, "final_state": 0.0}}], "agreement_of_the_functionals_on_those_shifts": {"margin": 0.1, "all methods": {"on_each_atom's_sign": {"agree": 0, "disagree": 0, "too_close_to_tell": 4}, "on_each_pair's_order": {"agree": 0, "disagree": 0, "too_close_to_tell": 6}}, "r²SCAN against HSE06": {"on_each_atom's_sign": {"agree": 0, "disagree": 0, "too_close_to_tell": 4}, "on_each_pair's_order": {"agree": 0, "disagree": 0, "too_close_to_tell": 6}, "mean_difference": 0.0075, "mean_absolute_difference_as_percent_of_the_mean_size": null, "mean_absolute_difference_in_changes_between_atoms_as_percent_of_their_mean_size": null}, "PBEsol against HSE06": {"on_each_atom's_sign": {"agree": 0, "disagree": 0, "too_close_to_tell": 4}, "on_each_pair's_order": {"agree": 0, "disagree": 0, "too_close_to_tell": 6}, "mean_difference": 0.0, "mean_absolute_difference_as_percent_of_the_mean_size": null, "mean_absolute_difference_in_changes_between_atoms_as_percent_of_their_mean_size": null}}, "PBEsol's initial-state shifts of all the In atoms, with no hole": [{"layer": "In₀.₅Ga₀.₅As", "bonded_to": "four As", "atoms": 24, "mean_eV": 0.0, "range_eV": [0.0, 0.01]}, {"layer": "In₀.₅Al₀.₅As", "bonded_to": "four As", "atoms": 24, "mean_eV": 0.04, "range_eV": [0.02, 0.04]}], "median minutes for one hole on 32 CPUs, with each functional starting from the last one's orbitals": {"PBEsol": 7.5, "r²SCAN": 8.6, "HSE06": 32.2}, "run_times": ["single points of the ground state in VASP, in PBEsol, then r²SCAN, then HSE06 (192 atoms): 4,148 s on 32 vCPUs (AMD EPYC).", "single points with a core hole in VASP, in PBEsol, then r²SCAN, then HSE06, 4 runs (192 atoms): 2,619 to 3,441 s each on 32 vCPUs (AMD EPYC)."]}